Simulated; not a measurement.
{"formula": "TiO2", "space_group": "P4_2/mnm", "property": "the elastic constants, and the bulk, shear and Young's moduli, in a hybrid", "method": {"name": "small strains in a hybrid, starting from the crystal as relaxed in B3LYP", "program": "dft", "run_in": "B3LYP", "as_run": ["The DFT code strained the relaxed crystal in B3LYP. Its stresses are corrected for a coarse k-mesh by runs of r²SCAN."], "in_general": "The crystal is strained slightly along each independent direction, in the hybrid that relaxed it and its own magnetic order. Each cell's atoms are relaxed on a coarse k-mesh, and r²SCAN's change of stress on a fine one corrects for that, except in a magnetic or correlated insulator, or where a strain nearly closes r²SCAN's gap. The moduli are Hill's means at 0 K. The DFT code relaxes the crystal and each strained cell's atoms, and gives the stresses. Our own scripts combine them and fit the constants."}, "notes": ["The DFT code strained the relaxed crystal in B3LYP. Its stresses are corrected for a coarse k-mesh by runs of r²SCAN."], "structure": {"cell": {"a": 4.621, "c": 2.962}, "sites": [["Ti", "2a", 0, 0, 0], ["O", "4f", 0.3056, 0.3056, 0]], "relaxed_in": "B3LYP", "starting_structure": "a measured one from the Crystallography Open Database"}, "values": {"bulk_modulus_in_GPa": 226, "shear_modulus_in_GPa": 123, "Young's_modulus_in_GPa": 313}, "notes_on_the_results": {"notes": ["Elastic constants in GPa (atoms relaxed under strains of about 1%, x along a and y in the plane of a and b): C₁₁ = 287, C₁₂ = 177, C₁₃ = 160, C₃₃ = 519, C₄₄ = 128, C₆₆ = 229.", "A polycrystal, by Hill's mean: bulk modulus 226 GPa, shear modulus 123 GPa, Young's modulus 313 GPa, Poisson's ratio 0.27.", "Held at the hybrid's lattice and not its own, and with its atoms relaxed, r²SCAN gives a bulk modulus of 219 GPa and a shear modulus of 119 GPa."]}, "run_times": {"this_calculation": ["r²SCAN relaxation in a fixed cell for the elastic constants, 5 runs (6 atoms, 300 k-points): from 14 s (3 steps) to 35 s (4 steps) on 4 vCPUs (AMD EPYC), summing to 1.7 min.", "B3LYP relaxation in a fixed cell for the elastic constants, 4 runs (6 atoms, 108 k-points, 3 steps): 20 s to 2.1 min each on 16 vCPUs (AMD EPYC), summing to 4.4 min.", "r²SCAN single point for the elastic constants, 8 runs (6 atoms): from 3 s (108 k-points) to 7 s (300 k-points) on 4 vCPUs, summing to 35 s.", "Together these used 79 vCPU-minutes."]}}